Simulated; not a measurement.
{"formula": "MgSn3Cl8", "space_group": "C222", "property": "band gap", "method": {"name": "HSE06, without phonons or spin–orbit coupling, but for the values that name the coupling", "program": "dft", "known_error": "In our tests on 31 oxides and halides of Zn, Cd, Ga, In, Ge, Sn or Sb, HSE06's gap was nearly always narrower than the measured one, by 0.55 eV on average."}, "notes": ["The change that spin–orbit coupling makes to the gap is from HSE06 made self-consistent with it.", "Coordinates of k are in the reciprocal axes of the conventional cell."], "structure": {"cell": {"a": 7.773, "b": 11.45, "c": 8.039}, "sites": [["Mg", "2a", 0, 0, 0], ["Sn", "2d", 0, 0, 0.5], ["Sn", "4k", 0.25, 0.25, 0.2434], ["Cl", "4g", 0, 0.2195, 0], ["Cl", "4h", 0, 0.2483, 0.5], ["Cl", "8l", 0.2302, 0.0026, 0.222]], "relaxed_in": "r²SCAN+rVV10", "starting_structure": "a calculated one from the Alexandria database"}, "values": {"band_gap_eV": 2.4, "gap_type": "indirect, but nearly direct", "valence_top_at": "Γ", "conduction_bottom_at": "zone-boundary point k = (0, 1, 0)", "least_direct_gap_eV": 2.43, "least_direct_gap_at": "Γ", "band_gap_with_spin_orbit_eV": 2.27, "least_direct_gap_with_spin_orbit_eV": 2.3}, "ground_state": {"method": "r²SCAN+rVV10", "program": "dft", "energy_above_hull_meV_per_atom": 89, "band_gap_eV": 1.97, "band_gap_with_spin_orbit_eV": 1.84, "magnetic_order": "none"}, "run_times": {"this_property": ["HSE06 single point with band energies, 2 runs (12 atoms): 30 s (36 k-points, bands at 3 k-points) and 30 s (16 k-points, bands at 1 k-point) on 16 vCPUs (Intel Xeon).", "HSE06+SOC single point with band energies (12 atoms, 16 k-points, bands at 1 k-point): 84 s on 16 vCPUs (Intel Xeon).", "Together these used 38 vCPU-minutes."]}}